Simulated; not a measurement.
{"formula": "Nb3In", "space_group": "Cmcm", "property": "plasma frequency and Fermi velocity", "method": {"name": "r²SCAN", "program": "The DFT code and BoltzTraP2 26.3.1", "known_error": "In our tests on 28 metals, its plasma frequencies missed the measured ones by 13% in the median and were mostly too high, most of all in the magnets Fe and FeSn, at 1.7 and 2.6 times the measured."}, "notes": ["BoltzTraP2 interpolated the bands from 594 irreducible k-points. The sums over the Fermi surface are at 300 K, without spin–orbit coupling. The plasma frequency is Drude's, unscreened. All electrons are taken to have one mean free path λ, which isn't calculated. Correlations that make electrons heavier are left out."], "structure": {"cell": {"a": 6.373, "b": 9.783, "c": 4.808}, "sites": [["Nb", "4c", 0, 0.1319, 0.25], ["Nb", "8g", 0.2459, 0.8937, 0.25], ["In", "4c", 0, 0.6488, 0.25]], "relaxed_in": "r²SCAN", "starting_structure": "a calculated one from the Alexandria database"}, "values": {"plasma_frequency_eV": 2.96, "rms_fermi_velocity_1e5_m_per_s": 3.36, "resistivity_times_mean_free_path_1e-16_ohm_m2": 20.1, "lowest_plasma_frequency_eV": 2.67, "highest_plasma_frequency_eV": 3.3, "resistivity_times_mean_free_path_along_best_axis_1e-16_ohm_m2": 17.0, "resistivity_times_mean_free_path_along_worst_axis_1e-16_ohm_m2": 23.4}, "ground_state": {"method": "r²SCAN", "program": "dft", "energy_above_hull_meV_per_atom": 11, "magnetic_order": "none"}, "notes_on_the_results": {"notes": ["The plasma frequency is 3.30 eV along c, 2.86 along a and 2.67 along b, with a root mean square of 2.96. On their own k-mesh, these sums have 0.56 states per eV and atom at the Fermi level.", "The resistivity times λ is 17.0 × 10⁻¹⁶ Ω m² along c, 21.2 along a and 23.4 along b, with a harmonic mean of 20.1.", "The remaining notes are on the crystal's structure and ground state.", "The crystal lies 11 meV per atom above another structure of this formula, one from Alexandria in space group P4/mmm."]}, "run_times": {"this_property": ["r²SCAN single point with band energies (8 atoms, 288 k-points, bands at 90 k-points): 21 s on 4 vCPUs (Intel Xeon).", "r²SCAN single point with band energies, 4 runs (8 atoms, 288 k-points): from 11 s (bands at 234 k-points) to 25 s (bands at 320 k-points) on 16 vCPUs (Intel Xeon), summing to 75 s.", "BoltzTraP2, band interpolation and Boltzmann transport, 3 runs (8 atoms, 6 bands): from 3 s (90 irreducible k-points) to 6 s (594 irreducible k-points) on 4 vCPUs (AMD EPYC), summing to 12 s.", "Together these used 22 vCPU-minutes."]}}